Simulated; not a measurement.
{"formula": "Bi4O3(BO3)2", "space_group": "P2_1/c", "property": "electric field gradients and quadrupole couplings", "method": {"name": "r²SCAN", "program": "dft", "known_error": "In our tests on 74 crystals, 83 quadrupole couplings of various elements lay typically 10% from the measured ones, and within 25% four times in five, though small ones can be far off."}, "notes": ["The gradients are for atoms at rest. Vzz is the tensor's principal value of largest size. A coupling is the size of eQVzz/h, for the isotope's tabulated quadrupole moment Q (Stone, IAEA, INDC(NDS)-0833, 2021, and for Bi arXiv:2503.19488). A site's number counts its element's sites in the structure's order. The gradients are calculated with harder PAW data than usual, which can change the gradients at elements other than Bi by about a tenth.", "Spin–orbit coupling is left out, which can move the gradients at and beside Bi. In our tests it moved some heavy elements' by next to nothing, and Bi's in Bi₂Se₃ by over half.", "The remaining notes are on the crystal's structure and ground state.", "With spin–orbit coupling a gap in r²SCAN is usually too narrow, so it needn't be nearer the real one than the gap without."], "caution": "Some of these results are doubtful; see the notes after them.", "values": {"sites": {"Bi1": {"Vzz_1e21_V_per_m2": -40.7, "asymmetry": 0.21, "Vzz_axis": "at 31° to its shortest bond (to O)", "isotope": "209Bi", "quadrupole_coupling_size_MHz": 415, "highest_NQR_line_MHz": 69.0}, "Bi2": {"Vzz_1e21_V_per_m2": -29.7, "asymmetry": 0.11, "Vzz_axis": "at 29° to its shortest bond (to O)", "isotope": "209Bi", "quadrupole_coupling_size_MHz": 303, "highest_NQR_line_MHz": 50.5}, "Bi3": {"Vzz_1e21_V_per_m2": -19.2, "asymmetry": 0.97, "Vzz_axis": "at 34° to its shortest bond (to O)", "isotope": "209Bi", "quadrupole_coupling_size_MHz": 196, "highest_NQR_line_MHz": 30.0}, "Bi4": {"Vzz_1e21_V_per_m2": -52.0, "asymmetry": 0.3, "Vzz_axis": "at 25° to its shortest bond (to O)", "isotope": "209Bi", "quadrupole_coupling_size_MHz": 531, "highest_NQR_line_MHz": 87.8}, "B1": {"Vzz_1e21_V_per_m2": 3.03, "asymmetry": 0.06, "isotope": "11B", "quadrupole_coupling_size_MHz": 2.97, "highest_NQR_line_MHz": 1.49}, "B2": {"Vzz_1e21_V_per_m2": 3.1, "asymmetry": 0.13, "isotope": "11B", "quadrupole_coupling_size_MHz": 3.04, "highest_NQR_line_MHz": 1.52}, "O1": {"Vzz_1e21_V_per_m2": -5.12, "asymmetry": 0.65, "isotope": "17O", "quadrupole_coupling_size_MHz": 3.17, "highest_NQR_line_MHz": 0.889}, "O2": {"Vzz_1e21_V_per_m2": 2.58, "asymmetry": 0.7, "isotope": "17O", "quadrupole_coupling_size_MHz": 1.6, "highest_NQR_line_MHz": 0.444}, "O3": {"Vzz_1e21_V_per_m2": 4.27, "asymmetry": 0.3, "isotope": "17O", "quadrupole_coupling_size_MHz": 2.64, "highest_NQR_line_MHz": 0.779}, "O4": {"Vzz_1e21_V_per_m2": 3.95, "asymmetry": 0.16, "isotope": "17O", "quadrupole_coupling_size_MHz": 2.45, "highest_NQR_line_MHz": 0.73}, "O5": {"Vzz_1e21_V_per_m2": 5.44, "asymmetry": 0.35, "isotope": "17O", "quadrupole_coupling_size_MHz": 3.37, "highest_NQR_line_MHz": 0.987}, "O6": {"Vzz_1e21_V_per_m2": -4.26, "asymmetry": 0.54, "isotope": "17O", "quadrupole_coupling_size_MHz": 2.64, "highest_NQR_line_MHz": 0.752}, "O7": {"Vzz_1e21_V_per_m2": -6.43, "asymmetry": 0.46, "isotope": "17O", "quadrupole_coupling_size_MHz": 3.98, "highest_NQR_line_MHz": 1.15}, "O8": {"Vzz_1e21_V_per_m2": 3.79, "asymmetry": 0.9, "isotope": "17O", "quadrupole_coupling_size_MHz": 2.35, "highest_NQR_line_MHz": 0.632}, "O9": {"Vzz_1e21_V_per_m2": -6.03, "asymmetry": 0.56, "isotope": "17O", "quadrupole_coupling_size_MHz": 3.73, "highest_NQR_line_MHz": 1.06}}}, "structure": {"cell": {"a": 11.14, "b": 6.635, "c": 11.083, "beta": 90.89}, "sites": [["Bi", "4e", 0.0036, 0.0769, 0.1585], ["Bi", "4e", 0.1565, 0.5639, 0.0199], ["Bi", "4e", 0.3053, 0.0489, 0.9908], ["Bi", "4e", 0.492, 0.0167, 0.3467], ["B", "4e", 0.2518, 0.2346, 0.7661], ["B", "4e", 0.2754, 0.7423, 0.2453], ["O", "4e", -0.0003, 0.6036, 0.8946], ["O", "4e", 0.1165, 0.5996, 0.5041], ["O", "4e", 0.1595, 0.678, 0.2206], ["O", "4e", 0.1783, 0.2299, 0.8665], ["O", "4e", 0.2123, 0.1847, 0.1586], ["O", "4e", 0.3127, 0.7119, 0.8604], ["O", "4e", 0.3524, 0.7449, 0.6481], ["O", "4e", 0.3645, 0.1568, 0.7828], ["O", "4e", 0.421, 0.1547, 0.5135]], "relaxed_in": "r²SCAN", "starting_structure": "a measured one from the Crystallography Open Database"}, "ground_state": {"method": "r²SCAN", "program": "dft", "energy_above_hull_meV_per_atom": 0, "magnetic_order": "none"}, "notes_on_the_results": {"notes": ["By Löwdin's projections, Bi1's p orbital along the axis of Vzz holds 0.59 electrons, and the two across it 0.50 each on average; Bi2's p orbital along the axis of Vzz holds 0.58 electrons, and the two across it 0.50 each on average; Bi4's p orbital along the axis of Vzz holds 0.61 electrons, and the two across it 0.50 each on average. These counts move charge from anions to cations, so they compare only between sites with like neighbours, and to about 0.03 electron. In our tests an imbalance of under 0.2 electron followed the gradient poorly.", "Where the asymmetry is near 1, Vzz's sign and axis say little.", "The remaining notes are on the crystal's structure and ground state.", "The ground state's band edges weren't searched for again with spin–orbit coupling, so its gap with that may be too wide.", "Without spin–orbit coupling, a wide gap in r²SCAN of an oxide of Bi is typically within about 10% of the measured edge of absorption."]}, "run_times": {"this_property": ["r²SCAN single point with electric field gradients (60 atoms, 54 k-points, 800 eV cutoff): 99 s on 16 vCPUs (AMD EPYC).", "r²SCAN single point (60 atoms, 54 k-points): 59 s on 16 vCPUs (AMD EPYC).", "Together these used 42 vCPU-minutes."]}}